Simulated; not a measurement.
{"formula": "Mg4Ir3Cu", "space_group": "I4/mmm", "property": "plasma frequency and Fermi velocity", "method": {"name": "r²SCAN", "program": "The DFT code and BoltzTraP2 26.3.1", "known_error": "In our tests on 28 metals, its plasma frequencies missed the measured ones by 13% in the median and were mostly too high, most of all in the magnets Fe and FeSn, at 1.7 and 2.6 times the measured."}, "notes": ["BoltzTraP2 interpolated the bands from 161 irreducible k-points. The sums over the Fermi surface are at 300 K, without spin–orbit coupling. The plasma frequency is Drude's, unscreened. All electrons are taken to have one mean free path λ, which isn't calculated. Correlations that make electrons heavier are left out."], "values": {"plasma_frequency_eV": 5.56, "rms_fermi_velocity_1e5_m_per_s": 6.59, "resistivity_times_mean_free_path_1e-16_ohm_m2": 12.0, "lowest_plasma_frequency_eV": 5.34, "highest_plasma_frequency_eV": 5.67, "resistivity_times_mean_free_path_along_best_axis_1e-16_ohm_m2": 11.2, "resistivity_times_mean_free_path_along_worst_axis_1e-16_ohm_m2": 14.0}, "structure": {"cell": {"a": 4.393, "c": 12.249}, "sites": [["Mg", "8g", 0, 0.5, 0.1266], ["Ir", "2a", 0, 0, 0], ["Ir", "4e", 0, 0, 0.2489], ["Cu", "2b", 0, 0, 0.5]], "relaxed_in": "r²SCAN", "starting_structure": "a calculated one from the Alexandria database"}, "ground_state": {"method": "r²SCAN", "program": "dft", "energy_above_hull_meV_per_atom": 56, "magnetic_order": "none"}, "notes_on_the_results": {"notes": ["The plasma frequency is 5.67 eV in the ab plane and 5.34 along c, with a root mean square of 5.56. On their own k-mesh, these sums have 0.40 states per eV and atom at the Fermi level.", "The resistivity times λ is 11.2 × 10⁻¹⁶ Ω m² in the ab plane and 14.0 along c, with a harmonic mean of 12.0."]}, "run_times": {"this_property": ["r²SCAN single point with band energies, 2 runs (8 atoms, 400 k-points): 22 s (bands at 87 k-points) and 27 s (bands at 161 k-points) on 4 vCPUs (Intel Xeon).", "r²SCAN single point with band energies (8 atoms, 400 k-points, bands at 320 k-points): 6 s on 16 vCPUs (AMD EPYC).", "BoltzTraP2, band interpolation and Boltzmann transport, 2 runs (8 atoms, 7 bands): 13 s (161 irreducible k-points) and 16 s (87 irreducible k-points) on 4 vCPUs (AMD EPYC).", "Together these used 6.8 vCPU-minutes."]}}